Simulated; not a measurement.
{"formula": "Fe4Ru8Ga3Ge", "space_group": "R-3m", "property": "Bader charges", "method": {"name": "r²SCAN, with Bader's analysis of the density", "program": "our DFT code", "known_error": "In our tests on over 100 crystals, our DFT code's and VASP's mean charges of an element differed by 0.01 e in the median, and by about 0.3 e at most, in perchlorates, where our DFT code's match a calculation with all the electrons."}, "notes": ["Sites are numbered by element in the order of the structure's list, and are given only where an element's atoms differ by 0.05 e or more.", "A Bader charge is not an oxidation state: in a salt it's usually smaller, and in an alloy it also counts how the atoms share the space.", "Our own script averages the atoms' charges, and gives any maximum of the density on a bond between two like atoms of a non-metal or metalloid to those atoms.", "Electrons between the atoms, as in an electride, count as an atom's unless the density has a maximum there.", "The remaining notes are on the crystal's structure and ground state.", "r²SCAN can give a metal moments that are too large, or that the real one lacks, and can choose the wrong order."], "values": {"mean_charges_e": {"Fe": 0.63, "Ru": -0.51, "Ga": 0.44, "Ge": 0.25}, "charges_of_unlike_sites_e": {"Ru1": -0.54, "Ru2": -0.46, "Ru3": -0.53, "Ru4": -0.52}, "mean_basin_volumes_Å3": {"Fe": 9.9, "Ru": 15.8, "Ga": 10.9, "Ge": 12.2}}, "structure": {"cell": {"a": 4.204, "c": 41.357}, "sites": [["Fe", "6c", 0, 0, 0.1241], ["Fe", "6c", 0, 0, 0.3749], ["Ru", "6c", 0, 0, 0.0626], ["Ru", "6c", 0, 0, 0.1868], ["Ru", "6c", 0, 0, 0.3125], ["Ru", "6c", 0, 0, 0.4381], ["Ga", "3a", 0, 0, 0], ["Ga", "6c", 0, 0, 0.2499], ["Ge", "3b", 0, 0, 0.5]], "relaxed_in": "r²SCAN", "starting_structure": "a calculated one, made by putting other elements into a structure from the Materials Project or the Crystallography Open Database and relaxing it with the learned potential PET-OMat"}, "ground_state": {"method": "r²SCAN", "program": "our DFT code", "energy_above_hull_meV_per_atom": 0, "magnetic_order": "antiferromagnetic"}, "run_times": {"this_property": ["Our DFT code, r²SCAN single point with Bader charges (16 atoms, 1,024 k-points, spin-polarised): 2.7 min on 16 vCPUs (AMD EPYC)."]}}